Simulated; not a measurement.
{"formula": "Sr2TiO3F2", "space_group": "P4/nmm", "property": "elastic stiffness", "method": {"name": "r²SCAN, from the stresses under strains of about 1% with the atoms relaxed, at 0 K", "program": "dft", "known_error": "In our tests of r²SCAN on semiconductors and insulators without moments, the bulk modulus was typically 6% from the measured one (167 crystals), and the shear modulus 4%, mostly too high (57)."}, "notes": ["The constants are the independent ones, in Voigt's notation, with x along a and y in the plane of a and b.", "The first three moduli are a polycrystal's, as Hill's means of Reuss's and Voigt's bounds, and they give the sound speeds and the Debye temperature. The hydrostatic bulk modulus is a single crystal's, in the limit of zero pressure. The minimum conductivity is Cahill's estimate of what vibrations alone would carry in the same solid fully disordered, at high temperature, and isn't the crystal's.", "An elastically stable crystal can still have unstable vibrations.", "The remaining notes are on the crystal's structure and ground state.", "The gap in r²SCAN is typically 20 to 30% too narrow, by our tests."], "values": {"bulk_modulus_GPa": 99.8, "shear_modulus_GPa": 44.3, "young_modulus_GPa": 116, "poisson_ratio": 0.31, "elastically_stable": true, "elastic_constants_GPa": {"C11": 178, "C12": 72.7, "C13": 75.5, "C33": 115, "C44": 39.8, "C66": 69.7}, "density_g_per_cm3": 4.58, "hydrostatic_bulk_modulus_GPa": 97.5, "bulk_modulus_bounds_GPa": [97.5, 102], "shear_modulus_bounds_GPa": [42.1, 46.4], "universal_anisotropy_index": 0.55, "bulk_over_shear_modulus": 2.26, "young_moduli_along_x_y_z_GPa": [124, 124, 69.6], "linear_compressibilities_along_x_y_z_per_TPa": [2.26, 2.26, 5.72], "longitudinal_sound_speed_km_per_s": 5.89, "transverse_sound_speed_km_per_s": 3.11, "mean_sound_speed_km_per_s": 3.47, "debye_temperature_K": 429, "minimum_lattice_thermal_conductivity_W_per_m_K": 1.2}, "structure": {"origin_choice": 2, "cell": {"a": 3.778, "c": 15.694}, "sites": [["Sr", "2c", 0.25, 0.25, 0.0967], ["Sr", "2c", 0.25, 0.25, 0.3966], ["Ti", "2c", 0.25, 0.25, 0.7372], ["O", "2c", 0.25, 0.25, 0.8484], ["O", "4f", 0.75, 0.25, 0.2948], ["F", "2a", 0.75, 0.25, 0], ["F", "2c", 0.25, 0.25, 0.5566]], "relaxed_in": "r²SCAN", "starting_structure": "a calculated one from the Materials Cloud three-dimensional crystals database, as copied in the data set Massive Atomic Diversity"}, "ground_state": {"method": "r²SCAN", "program": "dft", "energy_above_hull_meV_per_atom": 75, "magnetic_order": "none"}, "run_times": {"this_property": ["r²SCAN relaxation in a fixed cell for the elastic constants, 5 runs (16 atoms, 98 k-points): from 9 s (3 steps) to 14 s (5 steps) on 16 vCPUs (AMD EPYC), summing to 59 s."]}}